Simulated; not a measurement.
{"formula": "La2YSb3", "space_group": "Immm", "property": "relaxed structure and formation energy", "method": {"name": "r²SCAN+rVV10", "program": "dft"}, "notes": ["A learned potential took the relaxation's first steps, and DFT finished it. No distortion of lower symmetry was looked for, except any that an order of spins or orbitals brings, so the crystal may be unstable against one.", "The values with spin–orbit coupling rest on a further run, with no atom moved. All the others leave it out.", "The hull is built from a list of measured and predicted phases of these elements, in the same method. Most of those were relaxed by a learned potential and then loosely by DFT, which in a few left the potential's cell as it was.", "In our tests the cohesive energies of 22 transition metals missed by 0.4 eV per atom on average, and a compound carries its elements' errors in proportion.", "The states at the Fermi level are averaged over about 0.1 eV.", "A label such as Sb1 counts that element's sites, in the structure's order.", "The formation energy is relative to double hcp La, hcp Y (ferromagnetic in r²SCAN+rVV10, unlike the real metal; the moments lower that metal by about 40 meV per Y atom) and rhombohedral Sb."], "structure": {"cell": {"a": 4.535, "b": 6.434, "c": 13.597}, "sites": [["La", "4i", 0, 0, 0.3319], ["Y", "2a", 0, 0, 0], ["Sb", "2d", 0.5, 0, 0.5], ["Sb", "4j", 0.5, 0, 0.1595]], "relaxed_in": "r²SCAN+rVV10", "before_relaxation": {"source": "a calculated one from the Alexandria database", "space_group": "Immm", "cell": {"a": 4.554, "b": 6.447, "c": 13.62}, "sites": [["La", "4i", 0, 0, 0.3318], ["Y", "2a", 0, 0, 0], ["Sb", "2d", 0.5, 0, 0.5], ["Sb", "4j", 0.5, 0, 0.1597]]}}, "values": {"formation_energy_eV_per_atom": -1.465, "energy_above_hull_meV_per_atom": 16, "cohesive_energy_eV_per_atom": 5.0, "band_gap_eV": 0.0, "states_at_fermi_level_per_eV_per_atom": 0.09, "unenhanced_sommerfeld_coefficient_mJ_per_K2_per_mol_of_atoms": 0.22, "density_g_per_cm3": 6.13, "volume_Å3_per_atom": 33.06, "magnetic_order": "none", "formation_energy_with_spin_orbit_eV_per_atom": -1.471, "band_gap_with_spin_orbit_eV": 0.0, "states_at_fermi_level_with_spin_orbit_per_eV_per_atom": 0.11, "dimensions_of_bonding": 3, "is_polar": false, "nearest_neighbours_Å": {"Y–Sb": 3.14, "La–Sb": 3.22}, "neighbours": {"La": "6 Sb (4 at 3.22 and 2 at 3.26 Å) [octahedron]", "Y": "6 Sb (4 at 3.14 and 2 at 3.22 Å) [octahedron]", "Sb1": "2 Y at 3.22 Å and 4 La at 3.22 Å", "Sb2": "2 Y at 3.14 Å and 4 La (2 at 3.22 and 2 at 3.26 Å)"}, "lowest_mixture_of_other_formulas": [{"formula": "LaSb", "space_group": "Fm-3m", "share_of_atoms": 0.667, "formation_energy_eV_per_atom": -1.52, "structure_is_from": "the Materials Project"}, {"formula": "YSb", "space_group": "Fm-3m", "share_of_atoms": 0.333, "formation_energy_eV_per_atom": -1.405, "structure_is_from": "the Materials Project"}], "energy_above_that_mixture_meV_per_atom": 16}, "notes_on_the_results": {"notes": ["Another structure of this formula, one from OQMD in space group P-3m1, lies 9 meV per atom below the crystal. That structure has a formation energy of −1.475 eV per atom and 33.0 Å³ per atom, and is listed with 6 atoms in its primitive cell. On its own mesh of k-points, that structure's gap is zero in r²SCAN+rVV10.", "No lower state came from starting with parallel spins.", "It has no gap, as the valence and conduction bands overlap, by at least 0.39 eV.", "With spin–orbit coupling it has no gap, as the valence and conduction bands overlap by at least 0.58 eV. Without it there is none, as they overlap by at least 0.39 eV. The two overlaps come from different k-points, so a change in them needn't all be the coupling's."], "on_the_method": {"known_error": "On compounds with a large volume per atom in our tests, it missed measured formation enthalpies by 0.06 eV per atom and volumes by 1.7% on average. Its competing phases and elements may have used any of our builds. Put on one zero, their energies agreed within 0.13 meV per atom in nine of ten, but about one magnetic run in fifty ended in another state."}}, "run_times": {"relaxation_and_ground_state": ["The learned potential PET-MAD, first guess at the structure, which DFT may not use (6 atoms): 12 s on 4 vCPUs (AMD EPYC).", "r²SCAN+rVV10 single point, 5 runs (6 atoms): from 8 s (160 k-points, light settings) to 20 s (480 k-points) on 4 vCPUs, summing to 66 s.", "r²SCAN+rVV10 relaxation (6 atoms, 192 k-points, 4 steps): 9 s on 16 vCPUs (AMD EPYC).", "r²SCAN+rVV10 single point with band energies, 2 runs (6 atoms, 240 k-points): 9 s (bands at 194 k-points) and 15 s (bands at 596 k-points) on 16 vCPUs (AMD EPYC).", "r²SCAN+rVV10 single point with band energies (6 atoms, 240 k-points, bands at 13 k-points): 10 s on 4 vCPUs (AMD EPYC).", "r²SCAN+rVV10 single point with density of states (6 atoms, 135 k-points, 1,080-point k-mesh for the density of states): 8 s on 16 vCPUs (AMD EPYC).", "r²SCAN+rVV10+SOC single point with density of states (6 atoms, 135 k-points, 1,080-point k-mesh for the density of states): 24 s on 16 vCPUs (AMD EPYC).", "r²SCAN+rVV10+SOC single point with band energies (6 atoms, 135 k-points, bands at 10 k-points): 10 s on 16 vCPUs (AMD EPYC).", "Together these used 26 vCPU-minutes."]}}